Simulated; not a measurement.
{"formula": "In0.367Al0.633N", "space_group": "P6_3mc", "property": "random alloy", "of": {"alloy": "In1-xAlxN", "x": 0.633}, "method": {"name": "r²SCAN on a special quasirandom cell of 120 atoms, at 0 K and without the entropy of mixing; the gap is HSE06's without spin–orbit coupling, self-consistent on one k-point, plus what a dense mesh adds in the end members, and with degenerate band edges averaged", "program": "The DFT code, and icet 4.0 for the arrangement", "known_error": "In our tests on 14 alloys of tetrahedral semiconductors, the gap (with spin–orbit coupling, where that was calculated) was on average 0.2 eV narrower than the measured one (mostly at low temperature); and two nitrides' bowing was on average 0.4 eV too small."}, "notes": ["The distances are means over each shared site's 4 nearest atoms.", "The formation energy is relative to tetragonal In, fcc Al and N₂ molecules.", "Our list of phases has no other structure of this formula, so none was compared."], "values": {"band_gap_eV": 3.0, "band_gap_with_spin_orbit_eV": 3.0, "gap_type": "direct", "valence_top_at": "Γ", "conduction_bottom_at": "Γ", "bowing_at_this_x_eV": 3.42, "end_members_gaps_in_this_structure_eV": {"InN": 0.67, "AlN": 5.6}, "mixing_energy_meV_per_atom": 65.6, "interaction_parameter_eV_per_shared_site": 0.565, "formation_energy_eV_per_atom": -1.004, "density_g_per_cm3": 5.01, "volume_Å3_per_atom": 12.12, "volume_above_vegards_law_percent": -0.2, "mean_nearest_neighbour_distances_Å": {"In–N": 2.13, "Al–N": 1.92}}, "structure": {"cell": {"a": 3.26, "c": 5.267}, "sites": [[{"In": 0.367, "Al": 0.633}, "2b", "1/3", "2/3", 0], ["N", "2b", "1/3", "2/3", 0.3791]], "relaxed_in": "r²SCAN", "starting_structure": "one between the relaxed InN and AlN, both begun in the structure of InN, which is a measured one from the Crystallography Open Database"}, "ground_state": {"method": "r²SCAN", "program": "dft", "energy_above_hull_meV_per_atom": 66}, "notes_on_the_results": {"notes": ["The structure is the supercell's average, in InN's symmetry, and the atoms lie up to 0.34 Å from its sites. A learned potential took the relaxation's first steps, and DFT finished it."]}, "run_times": {"this_property": ["r²SCAN single point, 7 runs (4 atoms): from 1 s (1,152 k-points) to 6 s (196 k-points, spin-polarised) on 4 vCPUs, summing to 22 s.", "r²SCAN relaxation, 2 runs (4 atoms, 4 steps): 2 s (320 k-points) and 13 s (847 k-points) on 4 vCPUs.", "r²SCAN relaxation, 2 runs: 10 s (4 atoms, 4,332 k-points, 2 steps) and 4.4 min (120 atoms, 2×2×2 k-mesh, 4 steps) on 16 vCPUs.", "r²SCAN single point with band energies, 6 runs (4 atoms): from 1 s (320 k-points, bands at 3 k-points) to 9 s (847 k-points, bands at 300 k-points) on 4 vCPUs, summing to 19 s.", "r²SCAN single point with band energies (120 atoms, 1 k-point, bands at 1 k-point): 49 s on 16 vCPUs (AMD EPYC).", "The learned potential PET-MAD, first guess at the structure, which DFT may not use (4 atoms): 12 s on 4 vCPUs (Intel Xeon).", "The learned potential PET-MAD, relaxations of the shaken end members, with the choice of their supercell (120 atoms): 31 s on 4 vCPUs (Intel Xeon).", "HSE06 single point with band energies, 4 runs (4 atoms, bands at 1 k-point): from 3 s (144 k-points) to 13 s (30 k-points) on 16 vCPUs (AMD EPYC), summing to 34 s.", "icet and the learned potential PET-MAD, search for a special quasirandom structure, and its relaxation to start DFT from (120 atoms): 39 s on 4 vCPUs (Intel Xeon).", "r²SCAN+SOC single point with band energies, 2 runs (4 atoms, 30 k-points, bands at 1 k-point): 2 to 6 s each on 4 vCPUs (AMD EPYC).", "HSE06 single point with unfolded bands (120 atoms, 1 k-point, bands at 1 k-point): 3.3 min on 16 vCPUs (AMD EPYC).", "Together these used 2.6 vCPU-hours.", "Its runs, timed or not, include those on its pure end members."]}}